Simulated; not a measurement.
{"formula": "BaFeSi4O10", "space_group": "P2_12_12", "property": "surface energy and band edges", "of": {"face": "(2 0 1)", "termination": "O (out of SiO2), with O at 0.40 Å, SiO (out of SiO2) at 1.21 Å and O at 1.36 Å beneath it as cut"}, "method": {"name": "r²SCAN+U (U = 2.5 eV on Fe) on a slab", "program": "dft"}, "notes": ["The cut isn't flat, but goes round some atoms.", "The cut breaks 7.4 Ba–O (2.74 to 3.26 Å), 3.0 Fe–O (1.95 to 2.05 Å) and 3.0 Si–O (1.63 Å) bonds per nm², for the two new faces together.", "In the slab's middle, the orbitals that have a U started from the crystal's own filling. Near its faces they went on from a thinner slab's, which had started from that too. The free atoms were slightly shaken. The outer ions' other fillings weren't searched, and one may lie lower.", "The slab is bare and stoichiometric. A learned potential (PET-OMat) chose its cut and starting positions, from which r²SCAN+U relaxed it, with its middle held.", "The remaining notes are on the crystal's structure and ground state.", "In our tests on oxides, the gap in r²SCAN with a U missed measured ones by 0.5 eV on average, and was about as often too wide as too narrow.", "r²SCAN+U can choose the wrong magnetic order, or give one to a crystal that really has none."], "caution": "Some of these results are doubtful; see the notes after them.", "values": {"surface_energy_J_per_m2": null, "ionisation_energy_eV": null, "electron_affinity_eV": null}, "structure": {"cell": {"a": 7.416, "b": 7.564, "c": 8.084}, "sites": [["Ba", "2a", 0, 0, 0.0236], ["Fe", "2b", 0, 0.5, 0.81], ["Si", "4c", 0.1846, 0.2798, 0.3279], ["Si", "4c", 0.2426, 0.6844, 0.2948], ["O", "4c", 0.0274, 0.7194, 0.2731], ["O", "4c", 0.1499, 0.2762, 0.8528], ["O", "4c", 0.1923, 0.2552, 0.5263], ["O", "4c", 0.2259, 0.6266, 0.7769], ["O", "4c", 0.2251, 0.9705, 0.7194]], "relaxed_in": "r²SCAN+U (U = 2.5 eV on Fe)", "starting_structure": "a calculated one from the Materials Project", "slab": {"atoms": 192, "thickness_A": 20.2, "surface_cell": {"a": 7.56, "b": 17.79, "gamma": 90.0}}}, "ground_state": {"method": "r²SCAN+U", "program": "dft", "energy_above_hull_meV_per_atom": 0, "magnetic_order": "ferromagnetic", "kind_of_order_is_decided_in_this_method": false}, "notes_on_the_results": {"notes": ["The slab, or the cell that it's set against, may not have kept the crystal's state of spins and orbitals. More than 3.5 Å below the face, neighbouring atoms move 1.4 Å against each other as the slab relaxes, so it may no longer be a piece of this crystal. So its figures are unreliable, and none is given as a value.", "The remaining notes are on the crystal's structure and ground state.", "The magnetic order is undecided, since the lowest states are too close to rank with confidence.", "The gap depends on the order: in r²SCAN+U and on the same k-points, another state, with opposed spins and no net moment, has a gap that is 0.10 eV wider."], "on_the_method": {"known_error": "None applies, since it gives no value."}}, "run_times": {"this_property": ["The learned potential PET-OMat, first guess at the structure, which DFT may not use (32 atoms): 19 s on 4 vCPUs (AMD EPYC).", "The learned potential PET-OMat, screening and relaxations of candidate slabs, 6 runs: from 9 s (at most 96 atoms) to 9.1 min (at most 200 atoms, 4 faces) on 16 vCPUs, summing to 29 min.", "r²SCAN+U relaxation in a fixed cell, 10 runs (spin-polarised): from 37 s (32 atoms, 3×3×3 k-mesh, 6 steps) to 37 min (192 atoms, 3 k-points, cell with vacuum, 21 steps) on 16 vCPUs (AMD EPYC), summing to 67 min.", "r²SCAN+U single point (32 atoms, 3×3×3 k-mesh, spin-polarised): 48 s on 4 vCPUs (AMD EPYC).", "r²SCAN+U single point, 11 runs (spin-polarised): from 17 s (32 atoms, 48 k-points) to 7.8 min (192 atoms, 6 k-points, cell with vacuum) on 16 vCPUs (AMD EPYC), summing to 20 min.", "r²SCAN+U single point with band energies, 4 runs (spin-polarised): from 15 s (32 atoms, 3×3×3 k-mesh, bands at 1 k-point) to 17 min (192 atoms, 6 k-points, bands at 17 k-points, cell with vacuum) on 16 vCPUs (AMD EPYC), summing to 24 min.", "HSE06 single point with band energies (32 atoms, 3×3×3 k-mesh, bands at 3 k-points, spin-polarised): 84 s on 16 vCPUs (AMD EPYC).", "HSE06 single point, 2 runs (64 atoms, 4 k-points, spin-polarised, cell with vacuum): 47 to 54 min each on 16 vCPUs (AMD EPYC).", "Together these used 65 vCPU-hours.", "These runs were for 4 cuts of its faces together."]}}